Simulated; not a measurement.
{"formula": "EuGe2O5", "space_group": "C2/c", "property": "orbital make-up of the electronic states", "method": {"name": "r²SCAN, with Löwdin's projections of the states", "program": "our DFT code", "known_error": "In our tests on 61 crystals, our DFT code and VASP agreed within 0.05 eV on a centre and 1 point on a share nine times in ten, but another choice of orbitals often changes a share by 10 to 60% of itself, and typically moves a centre by 0.1 eV, or by 0.3 for an early metal's d and 0.7 for a metal's p."}, "notes": ["Our DFT code projects the states on free atoms' orbitals, made orthogonal by Löwdin's method, and our own script averages over energy, so counts and shares are approximate.", "A shell's centre is the mean energy of the middle 80% of its filled states, over all its element's atoms, and its marks are the means around their 10% and 90% points. Its count includes its share of the bonds, so a formally empty shell has one too.", "Energies are from the Fermi level, and states are counted down to −12 eV, or −17 for Ge 4s. A shell may have gaps between its marks, so its centre is a mean and needn't be a level. Weight in a distant band can pull a mark far out, and the centre too.", "Densities of states are of both spins, and are converged to about 5%, except beside narrow peaks and in dips. Those at the Fermi level are averaged over about 0.1 eV, so beside a steep edge they take in its tail.", "The rest of the states lies in shells that aren't named, such as most elements' outer s, or in no orbital, as between the atoms. Most metals' empty p shells aren't projected on, so their neighbours' counts and shares take in part of that weight.", "The d shell of Eu is wide enough to take in part of the neighbours' states, so its weight in the filled states and at the Fermi level can be too high.", "These states are calculated without spin–orbit coupling, which would split Eu 4f.", "The remaining notes are on the crystal's structure and ground state.", "r²SCAN puts Eu's filled 4f levels too high, which narrows the gap of a compound of divalent Eu or closes it, and its volume can be 5% too small.", "Without a U, r²SCAN can turn an insulating oxide or halide with moments into a metal.", "r²SCAN can choose the wrong magnetic order in a metal."], "caution": "Some of these results are doubtful; see the notes after them.", "values": {"filled_shells": {"Eu 5d": {"electrons_per_atom": 0.8, "centre_eV": -6.49, "lower_mark_eV": -9.2, "upper_mark_eV": -4.8}, "Eu 4f": {"electrons_per_atom": 6.8, "centre_eV": -0.23, "lower_mark_eV": -0.4, "upper_mark_eV": -0.1}, "Ge 4s": {"electrons_per_atom": 0.6, "centre_eV": -11.29, "lower_mark_eV": -13.0, "upper_mark_eV": -6.0}, "Ge 4p": {"electrons_per_atom": 1.0, "centre_eV": -8.35, "lower_mark_eV": -10.1, "upper_mark_eV": -6.3}, "O 2p": {"electrons_per_atom": 4.8, "centre_eV": -6.34, "lower_mark_eV": -9.3, "upper_mark_eV": -4.7}}, "states_at_the_fermi_level_per_eV_per_atom": null, "mean_states_per_eV_per_atom_in_ranges_from_the_fermi_level": {"−1.5 to 0 eV": 0.58, "−0.3 to 0 eV": 2.17, "0 to 0.3 eV": 0.091, "0 to 1.5 eV": 0.091}, "shares_at_the_fermi_level_percent": {"Eu 4f": 94, "O 2p": 2, "Ge 4s": 2, "the rest": 2}, "states_at_the_fermi_level_per_eV_per_atom_of_its_element": null}, "structure": {"cell": {"a": 6.699, "b": 9.022, "c": 6.939, "beta": 112.45}, "sites": [["Eu", "4e", 0, 0.3336, 0.25], ["Ge", "4a", 0, 0, 0], ["Ge", "4e", 0, 0.6881, 0.25], ["O", "4e", 0, 0.0646, 0.25], ["O", "8f", 0.1009, 0.1988, 0.6001], ["O", "8f", 0.1946, 0.4317, 0.926]], "relaxed_in": "r²SCAN", "starting_structure": "a guess, made by putting other elements into another crystal's structure, and relaxing or resizing it with learned potentials"}, "ground_state": {"method": "r²SCAN", "program": "our DFT code", "energy_above_hull_meV_per_atom": 20, "magnetic_order": "ferromagnetic", "kind_of_order_is_decided_in_this_method": false}, "notes_on_the_results": {"notes": ["What a shell has below the lowest energy that is counted, as in the 2s bands of N, O and F, is left out, so its count can be short. That limit may run through a band here, so the marks and centres of Ge 4p may depend on it.", "No value is given for the states at the Fermi level, since the states vary too steeply with energy there for an average to describe them.", "Within 1.5 eV of the Fermi level the density of states, per eV and atom and averaged over about 0.1 eV, is highest (2.77) at −0.25 eV. It stays above half of that from −0.38 to −0.08 eV. Unaveraged, it is under 0.002, as in a gap or a very light band, from about −4.10 to −1.00 eV.", "The remaining notes are on the crystal's structure and ground state.", "Going by its formulas, the lowest mixture of competing phases holds more trivalent Eu than the crystal does. r²SCAN binds that ion too weakly, and so puts the crystal too low against that mixture.", "The magnetic order is undecided, since the lowest states are too close to rank with confidence."]}, "run_times": {"this_property": ["Our DFT code, r²SCAN single point with density of states (16 atoms, 294 k-points, 1,690-point k-mesh for the density of states, spin-polarised): 72 s on 16 vCPUs (AMD EPYC)."]}}